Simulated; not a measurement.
{"formula": "Sc3Cu2Ga9", "space_group": "Immm", "property": "plasma frequency and Fermi velocity", "method": {"name": "r²SCAN", "program": "The DFT code and BoltzTraP2 26.3.1", "known_error": "In our tests on 28 metals, its plasma frequencies missed the measured ones by 13% in the median and were mostly too high, most of all in the magnets Fe and FeSn, at 1.7 and 2.6 times the measured."}, "notes": ["BoltzTraP2 interpolated the bands from 1151 irreducible k-points. The sums over the Fermi surface are at 300 K, without spin–orbit coupling. The plasma frequency is Drude's, unscreened. All electrons are taken to have one mean free path λ, which isn't calculated. Correlations that make electrons heavier are left out."], "structure": {"cell": {"a": 4.007, "b": 9.767, "c": 11.736}, "sites": [["Sc", "2a", 0, 0, 0], ["Sc", "4i", 0, 0, 0.3168], ["Cu", "4h", 0, 0.2082, 0.5], ["Ga", "2d", 0.5, 0, 0.5], ["Ga", "8l", 0, 0.2828, 0.1336], ["Ga", "8l", 0, 0.3748, 0.3423]], "relaxed_in": "r²SCAN", "starting_structure": "a calculated one from the Alexandria database"}, "values": {"plasma_frequency_eV": 3.76, "rms_fermi_velocity_1e5_m_per_s": 4.82, "resistivity_times_mean_free_path_1e-16_ohm_m2": 18.3, "lowest_plasma_frequency_eV": 3.23, "highest_plasma_frequency_eV": 4.05, "resistivity_times_mean_free_path_along_best_axis_1e-16_ohm_m2": 16.4, "resistivity_times_mean_free_path_along_worst_axis_1e-16_ohm_m2": 23.9}, "ground_state": {"method": "r²SCAN", "program": "dft", "energy_above_hull_meV_per_atom": 26, "magnetic_order": "none"}, "notes_on_the_results": {"notes": ["The plasma frequency is 4.05 eV along a, 3.95 along b and 3.23 along c, with a root mean square of 3.76. On their own k-mesh, these sums have 0.38 states per eV and atom at the Fermi level.", "The resistivity times λ is 16.4 × 10⁻¹⁶ Ω m² along b, 16.4 along a and 23.9 along c, with a harmonic mean of 18.3."]}, "run_times": {"this_property": ["r²SCAN single point with band energies, 7 runs (14 atoms, 192 k-points): from 15 s (bands at 64 k-points) to 74 s (bands at 1,151 k-points) on 16 vCPUs (Intel Xeon), summing to 4.4 min.", "BoltzTraP2, band interpolation and Boltzmann transport, 4 runs (14 atoms, 5 bands): from 4 s (64 irreducible k-points) to 9 s (1,151 irreducible k-points) on 4 vCPUs (AMD EPYC), summing to 22 s.", "Together these used 72 vCPU-minutes."]}}